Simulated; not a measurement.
{"formula": "Cu2MnAl", "space_group": "Fm-3m", "property": "relaxed structure and ground state", "method": {"name": "r²SCAN+rVV10", "program": "dft", "in_general": "The crystal is relaxed with density functional theory in a plane-wave PAW code, using r²SCAN+rVV10, with spin. That is r²SCAN, a meta-GGA functional, with the nonlocal rVV10 term for dispersion forces. DFT starts from a learned potential's guess (PET-MAD or PET-OMat) where that lies near the starting structure, and from the starting structure too where the guess goes far. A few collinear magnetic orders are tried wherever a moment survives, and the relaxation keeps the starting symmetry unless such an order lowers it. All this is at 0 K, for perfectly ordered crystals, without zero-point energy, spin–orbit coupling or a Hubbard U.", "caveats": ["In our tests, without rVV10, r²SCAN made most magnetic metals' net moments too large, a few by over half. A weak moment can be several times too large, and even a large one may not be real."]}, "notes": ["In our tests, without rVV10, r²SCAN made most magnetic metals' net moments too large, a few by over half. A weak moment can be several times too large, and even a large one may not be real."], "values": {"volume_Å3_per_atom": 12.75, "density_g_per_cm3": 6.81, "formation_energy_eV_per_atom": -0.224, "cohesive_energy_eV_per_atom": 4.09, "band_gap_eV": 0.0, "magnetic_order": "ferromagnetic", "net_spin_moment_μB_per_formula_unit": 3.77, "largest_atomic_spin_moment_μB": 3.71}, "structure": {"cell": {"a": 5.887}, "sites": [["Cu", "8c", 0.25, 0.25, 0.25], ["Mn", "4a", 0, 0, 0], ["Al", "4b", 0.5, 0.5, 0.5]], "relaxed_in": "r²SCAN+rVV10", "starting_structure": "a measured one from the Crystallography Open Database", "before_relaxation": {"space_group": "Fm-3m", "cell": {"a": 5.95}, "sites": [["Cu", "8c", 0.25, 0.25, 0.25], ["Mn", "4a", 0, 0, 0], ["Al", "4b", 0.5, 0.5, 0.5]]}}, "measured": ["Measured at an unlisted temperature: a = 5.950 Å (Wyckoff, The Structure of Crystals, second edition, 1931; COD 5910083). Cells that old were often given in kX units, and so may be 0.2% too short. The relaxed volume is 3.1% smaller."], "notes_on_the_results": {"notes": ["Relaxed Cu₂MnAl: space group Fm-3m, 4 atoms in the primitive cell, 12.75 Å³ per atom, 6.81 g/cm³", "Neighbours: Cu has 4 Mn at 2.55 Å, 4 Al at 2.55 Å and 6 Cu at 2.94 Å. Mn has 8 Cu at 2.55 Å and 6 Al at 2.94 Å. Al has 8 Cu at 2.55 Å and 6 Mn at 2.94 Å.", "Formation energy: −0.224 eV per atom, from fcc Cu (space group Fm-3m), antiferromagnetic δ-Mn (space group Im-3m, lower in r²SCAN+rVV10 than its usual form) and fcc Al (space group Fm-3m).", "Cohesive energy: 4.09 eV per atom, from free atoms. The elements' own are Cu 4.13, Mn 3.46, Al 3.74.", "Magnetism: ferromagnetic, with a net moment of 3.77 μB per formula unit (μ₀M = 0.861 T). The moments within atomic spheres, whose radii are about 0.4 of each atom's shortest bond and so grow with it, are Cu 0.04, Mn 3.71, Al −0.07 μB.", "This is the lowest state found from five collinear starts. On the structure relaxed from parallel spins, rougher runs with fewer k-points give the states these energies in meV per Mn, by the share of Mn–Mn pairs that are opposed: parallel, 0; 1/3 at 4.16 Å and 1/3 at 5.89 Å, +63; 2/3 at 4.16 Å and none at 5.89 Å, +110; half at 4.16 Å and all at 5.89 Å, +178. With each relaxed and with the full k-points, the best other state of short period lies 99 meV per Mn higher. An order that turns over less often, as with two layers up and two down, or unevenly, as with one spin in four, lies closer to parallel spins, at +52 meV per Mn with the full k-points, but isn't counted as the best other state. The list leaves out further states, from +195 up.", "Band gap (r²SCAN+rVV10): none, so it is a metal. The density of states at the Fermi level, averaged over about 0.1 eV, is 0.30 per eV per atom. Its spin polarisation is 8%, in favour of the minority spin."]}, "run_times": {"this_calculation": ["r²SCAN+rVV10 single point, 5 runs (spin-polarised): from 3 s (4 atoms, 6×6×6 k-mesh) to 8 s (8 atoms, 432 k-points, light settings) on 4 vCPUs (AMD EPYC), summing to 27 s.", "r²SCAN+rVV10 single point, 4 runs (spin-polarised): from 6 s (8 atoms, 768 k-points) to 14 s (16 atoms, 432 k-points) on 16 vCPUs, summing to 38 s.", "r²SCAN+rVV10 relaxation (4 atoms, 9×9×9 k-mesh, spin-polarised, 5 steps): 5 s on 4 vCPUs (AMD EPYC).", "r²SCAN+rVV10 relaxation, 5 runs (spin-polarised): from 7 s (8 atoms, 392 k-points, 5 steps) to 31 s (4 atoms, 16×16×16 k-mesh, 4 steps) on 16 vCPUs, summing to 84 s.", "r²SCAN+rVV10 single point with band energies (4 atoms, 16×16×16 k-mesh, bands at 145 k-points, spin-polarised): 8 s on 4 vCPUs (AMD EPYC).", "Together these used 35 vCPU-minutes."]}}